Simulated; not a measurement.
{"formula": "Sr3Pd3Zn8", "space_group": "Immm", "property": "Bader charges", "method": {"name": "r²SCAN, with Bader's analysis of the density", "program": "our DFT code", "known_error": "In our tests on over 100 crystals, our DFT code's and VASP's mean charges of an element differed by 0.01 e in the median, and by about 0.3 e at most, in perchlorates, where our DFT code's match a calculation with all the electrons."}, "notes": ["Sites are numbered by element in the order of the structure's list, and are given only where an element's atoms differ by 0.05 e or more.", "A Bader charge is not an oxidation state: in a salt it's usually smaller, and in an alloy it also counts how the atoms share the space.", "Our own script averages the atoms' charges, and gives any maximum of the density on a bond between two like atoms of a non-metal or metalloid to those atoms.", "Electrons between the atoms, as in an electride, count as an atom's unless the density has a maximum there."], "structure": {"cell": {"a": 4.372, "b": 9.899, "c": 12.858}, "sites": [["Sr", "2a", 0, 0, 0], ["Sr", "4i", 0, 0, 0.3248], ["Pd", "2d", 0.5, 0, 0.5], ["Pd", "4h", 0, 0.2294, 0.5], ["Zn", "8l", 0, 0.2802, 0.1137], ["Zn", "8l", 0, 0.3415, 0.3181]], "relaxed_in": "r²SCAN", "starting_structure": "a calculated one from the Alexandria database"}, "values": {"mean_charges_e": {"Sr": 1.35, "Pd": -0.82, "Zn": -0.2}, "charges_of_unlike_sites_e": {"Pd1": -0.74, "Pd2": -0.86, "Zn1": -0.11, "Zn2": -0.29}, "mean_basin_volumes_Å3": {"Sr": 18.8, "Pd": 22.2, "Zn": 19.4}}, "ground_state": {"method": "r²SCAN", "program": "our DFT code", "energy_above_hull_meV_per_atom": 50, "magnetic_order": "none"}, "run_times": {"this_property": ["Our DFT code, r²SCAN single point with Bader charges (14 atoms, 324 k-points): 24 s on 16 vCPUs (AMD EPYC)."]}}